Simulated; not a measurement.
{"formula": "Ni3V2O8", "space_group": "Cmce", "property": "band gap", "method": {"name": "HSE06, without phonons or spin–orbit coupling", "program": "dft", "known_error": "In our tests on 44 magnetic insulators of 3d metals, HSE06 missed the measured gap, mostly an edge of absorption, by 0.7 eV on average, and was usually too wide."}, "notes": ["The least direct gap is taken within one spin.", "HSE06's band edges were sought on its k-mesh, at points where the ground state's bands lie at or near their edges, and where its own levels pointed to a narrower gap. So a place that symmetry doesn't fix is usually taken from those bands, and is only rough.", "Excitations within a partly filled d shell can absorb light far below this gap.", "Coordinates of k are in the reciprocal axes of the conventional cell.", "The remaining notes are on the crystal's structure and ground state.", "r²SCAN+U can choose the wrong magnetic order, or give one to a crystal that really has none."], "caution": "The crystal's structure or ground state is in some doubt; see the notes after the results.", "values": {"band_gap_eV": 3.9, "gap_type": "between opposite spins", "valence_top_at": "zone-boundary point k = (0, 1, 0)", "conduction_bottom_at": "near k = (0.06, 0, 0.42)", "least_direct_gap_eV": 4.01, "least_direct_gap_at": "Γ", "sizes_of_the_largest_moments_within_atomic_spheres_μB": {"Ni": 1.7}}, "measured": ["Measured: band gap 2.35 eV (Kagome staircase, commensurate antiferromagnetic state, single crystal, 1.6 K, optical absorption).", "Measured: band gap 2.29 eV (Kagome staircase, single crystal, 300 K, optical absorption).", "Measured: ordered moment 2.4 μB (single crystal, for Ni, 0.1 K, single-crystal neutron diffraction).", "Measured: ordered moment 2.28 μB (single crystal, for Ni, 0.1 K, single-crystal neutron diffraction)."], "structure": {"cell": {"a": 5.92, "b": 11.402, "c": 8.237}, "sites": [["Ni", "4a", 0, 0, 0], ["Ni", "8e", 0.25, 0.1304, 0.25], ["V", "8f", 0, 0.124, 0.6188], ["O", "8f", 0, -0.0004, 0.2459], ["O", "8f", 0, 0.2489, 0.2298], ["O", "16g", 0.2338, 0.1187, 0.4992]], "relaxed_in": "r²SCAN+U (U = 2.4 eV on Ni and 1 eV on V)", "starting_structure": "a measured one from the Crystallography Open Database"}, "ground_state": {"method": "r²SCAN+U", "program": "dft", "energy_above_hull_meV_per_atom": 0, "band_gap_eV": 2.83, "magnetic_order": "ferrimagnetic", "kind_of_order_is_decided_in_this_method": false}, "notes_on_the_results": {"notes": ["The valence top is in the majority spin, and the conduction bottom in the other.", "The remaining notes are on the crystal's structure and ground state.", "The magnetic order is undecided, since the lowest states are too close to rank with confidence.", "The gap depends on the order: in r²SCAN+U and on the same k-points, another state, with opposed spins and no net moment, has a gap that is 0.07 eV wider."]}, "run_times": {"this_property": ["HSE06 single point with band energies (26 atoms, 32 k-points, bands at 2 k-points, spin-polarised): 3.3 min on 16 vCPUs (AMD EPYC)."]}}